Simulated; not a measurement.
{"formula": "Ba6PdPt2Au", "space_group": "R3", "property": "Mössbauer parameters", "of": {"nucleus": "197Au"}, "method": {"name": "r²SCAN", "program": "dft", "known_error": "Those of linear gold(I) were 11 to 38% too small, and those of square-planar gold(III) up to 1.9 mm/s off, most of all where the measured one is near zero."}, "notes": ["Spin–orbit coupling is left out, which can move the gradients at and beside Pt and Au. In our tests it moved some heavy elements' by next to nothing, and Bi's in Bi₂Se₃ by over half.", "The line was fitted to shifts from −1.47 to +2.45 mm/s, so one outside that range may be further off."], "structure": {"cell": {"a": 7.908, "c": 22.407}, "sites": [["Ba", "9b", 0.0052, 0.3486, 0], ["Ba", "9b", 0.0114, 0.6474, 0.5026], ["Pd", "3a", 0, 0, 0.9258], ["Pt", "3a", 0, 0, 0.2488], ["Pt", "3a", 0, 0, 0.7465], ["Au", "3a", 0, 0, 0.4272]], "relaxed_in": "r²SCAN", "starting_structure": "a calculated one from the Alexandria database"}, "values": {"sites": {"Au": {"isomer_shift_mm_per_s": null, "quadrupole_splitting_mm_per_s": -0.56, "Vzz_1e21_V_per_m2": -5.3, "asymmetry": 0, "Vzz_axis": "along c"}}}, "ground_state": {"method": "r²SCAN", "program": "dft", "energy_above_hull_meV_per_atom": 51, "magnetic_order": "none"}, "notes_on_the_results": {"notes": ["The parameters are for atoms at rest. Velocities are for the γ ray of 77.3 keV. The splitting has the sign of eQVzz, for the ground level's tabulated quadrupole moment Q of +547 mb (Stone, IAEA, INDC(NDS)-0833, 2021).", "At Au the isomer shift comes out as +8.60 mm/s.", "At Au, a coarser mesh of k-points changes the quadrupole splitting by 0.03 mm/s.", "By Löwdin's projections in the DFT code, Au's d orbitals hold 9.73 electrons, and dxy + dx²−y² − (dxz + dyz)/2 − dz² is 0.00, with z along the axis of Vzz. These counts move charge from anions to cations, so they compare only between sites with like neighbours, and to about 0.03 electron. A positive imbalance makes Vzz more positive, but uneven p orbitals, which aren't counted, often outweigh it.", "The isomer shift is against a source in Pt, from the density at the nucleus by a straight line that is fitted to the measured shifts of 12 sites. It misses those by nearly a fifth of their range, so the shift isn't given as a value."]}, "run_times": {"this_property": ["r²SCAN single point with electric field gradients (10 atoms, 11×11×11 k-mesh): 2.6 min on 16 vCPUs (Intel Xeon).", "r²SCAN single point with electric field gradients on a coarser k-mesh as a check (10 atoms, 448 k-points): 2.5 min on 4 vCPUs (Intel Xeon).", "r²SCAN single point (10 atoms, 245 k-points): 24 s on 16 vCPUs (AMD EPYC).", "Together these used 59 vCPU-minutes."]}}